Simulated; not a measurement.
{"formula": "Sc3FeAu2", "space_group": "P4/mmm", "property": "plasma frequency and Fermi velocity", "method": {"name": "r²SCAN", "program": "The DFT code and BoltzTraP2 26.3.1", "known_error": "In our tests on 28 metals, its plasma frequencies missed the measured ones by 13% in the median and were mostly too high, most of all in the magnets Fe and FeSn, at 1.7 and 2.6 times the measured."}, "notes": ["BoltzTraP2 interpolated the bands from 675 irreducible k-points. The sums over the Fermi surface are at 300 K, without spin–orbit coupling. The plasma frequency is Drude's, unscreened. All electrons are taken to have one mean free path λ, which isn't calculated. Correlations that make electrons heavier are left out.", "These are the figures of the magnetic order that is given, and can change much with that order.", "The remaining notes are on the crystal's structure and ground state.", "r²SCAN puts the magnetic metals Cr, Fe and Co too low in energy beside many of their compounds, so one that has been made can seem unstable, most of all where that element is among its competing phases.", "r²SCAN can give a metal moments that are too large, or that the real one lacks, and can choose the wrong order."], "structure": {"cell": {"a": 3.306, "c": 10.109}, "sites": [["Sc", "1a", 0, 0, 0], ["Sc", "2g", 0, 0, 0.3469], ["Fe", "1d", 0.5, 0.5, 0.5], ["Au", "2h", 0.5, 0.5, 0.1711]], "relaxed_in": "r²SCAN", "starting_structure": "a calculated one from the Alexandria database"}, "values": {"plasma_frequency_eV": 4.59, "rms_fermi_velocity_1e5_m_per_s": 4.41, "resistivity_times_mean_free_path_1e-16_ohm_m2": 11.9, "lowest_plasma_frequency_eV": 1.61, "highest_plasma_frequency_eV": 5.5, "resistivity_times_mean_free_path_along_best_axis_1e-16_ohm_m2": 8.55, "resistivity_times_mean_free_path_along_worst_axis_1e-16_ohm_m2": 53.5}, "ground_state": {"method": "r²SCAN", "program": "dft", "energy_above_hull_meV_per_atom": 93, "magnetic_order": "antiferromagnetic"}, "notes_on_the_results": {"notes": ["The plasma frequency is 5.50 eV in the ab plane and 1.61 along c, with a root mean square of 4.59. On their own k-mesh, these sums have 0.76 states per eV and atom at the Fermi level.", "The resistivity times λ is 8.55 × 10⁻¹⁶ Ω m² in the ab plane and 53.5 along c, with a harmonic mean of 11.9."]}, "run_times": {"this_property": ["r²SCAN single point with band energies, 8 runs (12 atoms, 484 k-points, spin-polarised): from 26 s (bands at 56 k-points) to 50 s (bands at 320 k-points) on 16 vCPUs (AMD EPYC), summing to 5.1 min.", "BoltzTraP2, band interpolation and Boltzmann transport, 4 runs (12 atoms, 24 bands): from 7 s (56 irreducible k-points) to 15 s (675 irreducible k-points) on 4 vCPUs (AMD EPYC), summing to 41 s.", "Together these used 85 vCPU-minutes."]}}